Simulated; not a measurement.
{"formula": "Cd5SeS4", "space_group": "R3m", "property": "point defect", "of": {"defect": "Se on Cd's site", "site": ["Cd", "3a", 0, 0, 0.7976]}, "method": {"name": "HSE06 supercell at one k-point, with the atoms held where r²SCAN+rVV10 left them after a search in PBEsol, and corrected for its size", "program": "VASP 6.6.1, with our DFT code for the band gap and the permittivities, and pydefect 0.10.1 for the correction", "known_error": "This sort of defect wasn't checked systematically, but donors' levels deeper than 0.1 eV were 0.3 eV from measured ones on average, and anion vacancies' 0.5 eV."}, "notes": ["The remaining notes are on the crystal's structure and ground state.", "The gap in r²SCAN+rVV10 is typically 20 to 30% too narrow, by our tests."], "caution": "Some of these results are doubtful; see the notes after them.", "values": {"host_band_gap_eV": 1.71, "stable_charges": [2, 1, 0, -1], "further_charges_may_be_stable": true, "transition_levels": [{"charges": "+2/+1", "above_valence_band_eV": 0.03, "below_conduction_band_eV": 1.68}, {"charges": "+1/0", "above_valence_band_eV": 0.31, "below_conduction_band_eV": 1.4}, {"charges": "0/-1", "above_valence_band_eV": 1.68, "below_conduction_band_eV": 0.04}]}, "structure": {"cell": {"a": 4.171, "c": 51.133}, "sites": [["Cd", "3a", 0, 0, 0], ["Cd", "3a", 0, 0, 0.1965], ["Cd", "3a", 0, 0, 0.3987], ["Cd", "3a", 0, 0, 0.5955], ["Cd", "3a", 0, 0, 0.7976], ["Se", "3a", 0, 0, 0.6471], ["S", "3a", 0, 0, 0.0494], ["S", "3a", 0, 0, 0.2461], ["S", "3a", 0, 0, 0.4483], ["S", "3a", 0, 0, 0.8472]], "relaxed_in": "r²SCAN+rVV10", "starting_structure": "a calculated one from the Alexandria database"}, "ground_state": {"method": "r²SCAN+rVV10", "program": "our DFT code", "energy_above_hull_meV_per_atom": 7, "magnetic_order": "none"}, "notes_on_the_results": {"notes": ["Charges from +4 to −2 were calculated, in a supercell of 70 atoms whose images lie 11.0 Å apart. There, at one k-point, VASP relaxed 27 defect structures with PBEsol, and then, with r²SCAN+rVV10, the best at each charge that the defect held. A relaxation stops, often at its first step in the second functional, once it is predicted to gain under 4 meV more in the first or 8 meV in the second, and that gain is counted. One that runs out of steps may have up to 50 meV left. The size correction (after Kumagai and Oba) uses a static permittivity of 9.1 to 9.2 by axis. Of three sites it is on the one that is lowest at a charge of +4, by 0.08 and 0.43 eV in PBEsol. Its other charges were started only there, and on another site its levels may differ. Of the five sites that Cd has, only three were calculated.", "VASP then ran HSE06 on five of the defect's structures and on the perfect cell, with the atoms held. Those are the states that were stable in r²SCAN or might become so, and the hybrid hasn't tested any other charge. The valence-band top is the perfect cell's highest level, moved by r²SCAN's step from its k-point to the true top, and the gap of 1.7 eV is HSE06's by our DFT code.", "As the Fermi level rises through the gap, the defect's charge seems to go from +2 to +1, then 0, then −1. (+2/+1) lies 0.03 eV above the valence-band top and 1.68 eV below the conduction-band bottom. (+1/0) lies 0.31 eV above the valence-band top and 1.40 eV below the conduction-band bottom. (0/−1) lies 1.68 eV above the valence-band top and 0.04 eV below the conduction-band bottom.", "Counting from the valence-band top, the study from r²SCAN+rVV10's energies, in the same gap, has (+1/0) at 0.34 eV; (0/−1) at 1.54 eV; (−1/−2) at 1.66 eV.", "At a charge of +2, it has 4 S at 2.27 to 2.57 Å, where Cd had 4 S at 2.54 Å. At a charge of +1, with one unpaired electron and 77% of the atoms' spin on one Se and one S, it has 3 S at 2.37 to 2.53 Å, where Cd had 4 S at 2.54 Å, and lies 0.5 Å off the site. At a charge of 0, it has 3 S at 2.44 to 2.47 Å, where Cd had 4 S at 2.54 Å, and lies 0.9 Å off the site. At a charge of −1, with one unpaired electron and 68% of the atoms' spin on one Se, it has 2 S at 2.42 to 2.53 Å, where Cd had 4 S at 2.54 Å, and lies 1.2 Å off the site.", "So near the valence-band top, and at so high a charge, (+2/+1) may not lie in the gap at all, given the error of the correction for the cell's size.", "Places off the site weren't searched at a charge of +4, and so small an ion may lie lower at one. Only the nearest neighbours are listed, so longer bonds may be left out.", "The study in r²SCAN has these doubts, which the hybrid hasn't tested. A separate search, for the crystal's doping limits, found this defect lower, with a formation energy at the valence-band top of 0.78 eV at a charge of +2 and 0.97 eV at +1, though perhaps on another site. So a stable charge or a level may be missing or wrong here.", "The level (+2/+1) lies so near the valence-band top that the charge +2 may not be stable. The level (0/−1) lies so near the conduction-band bottom that the charge −1 may not be stable."]}, "run_times": {"this_property": ["Our DFT code, r²SCAN single point, 2 runs (10 atoms): 5 s (49 k-points) and 12 s (196 k-points) on 4 vCPUs (Intel Xeon).", "Our DFT code, r²SCAN single point with band energies, 3 runs (10 atoms): from 11 s (100 k-points, bands at 4 k-points) to 26 s (49 k-points, bands at 3 k-points) on 4 vCPUs (Intel Xeon), summing to 53 s.", "Our DFT code, HSE06 single point (10 atoms, 100 k-points): 60 s on 16 vCPUs (Intel Xeon).", "Our DFT code, r²SCAN DFPT Γ-point phonons, permittivity and Born charges with their ground state (10 atoms, 121 k-points, 864-point k-mesh for the field's response in a reduced basis): 24 min on 16 vCPUs (Intel Xeon).", "pydefect, finite-size charge corrections, 29 runs: 2 to 4 s each on 4 vCPUs (Intel Xeon), summing to 76 s.", "Its runs, timed or not, include those on the perfect crystal, and the semilocal search for the defect's structures."]}}